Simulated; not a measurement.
{"material": "amorphous Mg₀.₅Ta₀.₅O₁.₂₇N₀.₃₂ on 4H-SiC", "family": "amorphous insulators on GaN and silicon carbide", "design": {"channel": "4H-SiC", "host": "Mg", "guest": "Ta", "share": 0.5, "nitrogen": 0.2}, "what": "one cell of amorphous Mg₀.₅Ta₀.₅O₁.₂₇N₀.₃₂", "formula": "Mg21Ta21N13O54", "method": "Quenched from the melt with the learned potential PET-MAD, which also gave the vibrations, and relaxed with its cell in r²SCAN (our DFT code). The gap with vibrations is from one snapshot, so its difference from the gap at rest is noisy. A gap is at Γ. It passes over one filled level for every 20 anions, and up to as many empty ones that are spread over fewer than ten atoms. The optical permittivity is from r²SCAN in VASP.", "check_against_measurements": {"summary": "Barriers for holes were compared with 18 photoemission values from three groups, mostly of simple oxides on GaN. A change of insulator within one group's values was 0.63 eV off, against 1.03 eV for predicting no change, but among the metal oxides alone it was hardly better than predicting no change. Barriers for electrons failed the same check (1.6 eV off, no better than no change), and oxynitrides, the interface's own dipole and the other properties are unchecked.", "properties": {"barrier for holes": {"bar": "missed, with an error in a change of 0.63 eV, where 0.5 was allowed and predicting no change gives 1.03", "least_change_taken_as_resolved": "0.65 eV"}}, "failed": {"barrier for electrons": "an error in a change of 1.63 eV, against a bar of 0.50 and 1.60 for predicting no change"}}, "known_limit": "Against 12 measured cases on GaN and SiC, ten of this method's conduction edges were within about 0.8 eV, as often high as low. MgO's was about 3 eV too low, and that of an oxide of Al and Ti 1.5 eV too high. So a change in the barrier for electrons between insulators was no better than predicting none.", "caveats": ["By our own rule, a cell is partly crystallised if its cations' strongest Bragg peak is over half a perfect crystal's. Glassy ones have 0.15 to 0.4 of it, and some lie between.", "The hybrid's gaps of these glasses can miss those of real films by about 2 eV either way. Silica's is 9.9 eV against a measured 8.9 (Afanas'ev and Stesmans, 2000), and MgO's barriers on GaN are 2.3 eV for holes and 0.1 for electrons, against a measured 1.2 and 2.8 (Supardan and colleagues, 2019)."], "quench_ps": 14.4, "partly_crystallised": false, "density_g_cm3": 6.452, "optical_permittivity_zz": 4.16, "gap_ev": {"r2scan": 3.491, "hse06": 4.38, "dielectric_dependent_pbe0": 5.059, "dielectric_dependent_pbe0_with_vibrations": 4.886}, "cations": {"Mg": {"anions_around": 4.905, "median_bond_angstrom": 2.047}, "Ta": {"anions_around": 5.619, "median_bond_angstrom": 1.984}}, "largest_force_left_ev_angstrom": 0.019, "structure_from_learned_potential": {"lattice_angstrom": [[11.136, 0.0, 0.0], [0.0, 11.136, 0.0], [0.0, 0.0, 11.136]], "sites_fractional": [["O", 0.151, 0.7382, 0.6381], ["O", 0.4743, 0.6174, 0.824], ["O", 0.7732, 0.7719, 0.3903], ["O", 0.8016, 0.1388, 0.9053], ["N", 0.0888, 0.4971, 0.0392], ["O", 0.0423, 0.5611, 0.2681], ["Ta", 0.3616, 0.5646, 0.4452], ["Ta", 0.9824, 0.7037, 0.6767], ["Ta", 0.7077, 0.9043, 0.6145], ["O", 0.5755, 0.0081, 0.6193], ["Mg", 0.9434, 0.5215, 0.9073], ["O", 0.9817, 0.3635, 0.3713], ["N", 0.8473, 0.3409, 0.5988], ["Ta", 0.7174, 0.6419, 0.1165], ["Ta", 0.2393, 0.1564, 0.7975], ["O", 0.3519, 0.8181, 0.8394], ["Mg", 0.209, 0.5509, 0.6922], ["Ta", 0.3548, 0.3363, 0.2429], ["N", 0.5535, 0.5966, 0.0693], ["O", 0.9334, 0.1158, 0.7191], ["Mg", 0.9062, 0.6634, 0.3399], ["Mg", 0.5086, 0.165, 0.6593], ["Mg", 0.0373, 0.3834, 0.2021], ["O", 0.5256, 0.3747, 0.2249], ["N", 0.409, 0.3976, 0.4141], ["N", 0.3008, 0.9002, 0.3241], ["Mg", 0.4397, 0.7478, 0.6936], ["O", 0.1608, 0.0599, 0.2152], ["O", 0.6427, 0.4818, 0.6959], ["N", 0.8937, 0.9551, 0.2667], ["Mg", 0.0695, 0.0971, 0.6145], ["O", 0.9598, 0.1233, 0.4666], ["O", 0.2287, 0.2603, 0.3725], ["O", 0.9731, 0.2416, 0.1159], ["Ta", 0.8243, 0.237, 0.7648], ["O", 0.429, 0.3277, 0.6504], ["Mg", 0.6288, 0.6934, 0.4511], ["N", 0.1681, 0.2487, 0.9251], ["O", 0.8879, 0.7238, 0.1675], ["Mg", 0.6468, 0.4324, 0.3331], ["N", 0.8194, 0.8931, 0.0047], ["O", 0.4109, 0.1745, 0.2424], ["O", 0.2935, 0.6078, 0.0179], ["Ta", 0.7093, 0.9167, 0.3088], ["Mg", 0.9049, 0.9873, 0.8594], ["Mg", 0.5961, 0.2028, 0.2101], ["Mg", 0.1801, 0.8426, 0.7879], ["O", 0.2598, 0.0317, 0.0126], ["O", 0.8039, 0.6141, 0.9726], ["O", 0.7689, 0.9947, 0.4674], ["Ta", 0.9492, 0.8749, 0.1238], ["N", 0.6532, 0.8019, 0.1816], ["Mg", 0.4483, 0.9693, 0.5015], ["Ta", 0.4899, 0.4588, 0.7528], ["O", 0.7583, 0.9108, 0.7694], ["O", 0.1606, 0.0161, 0.765], ["O", 0.0347, 0.7977, 0.3894], ["O", 0.9935, 0.8217, 0.8061], ["O", 0.4822, 0.6541, 0.3671], ["O", 0.5268, 0.3641, 0.8809], ["O", 0.5578, 0.8982, 0.3877], ["O", 0.1134, 0.9698, 0.503], ["Ta", 0.2535, 0.9098, 0.1488], ["Mg", 0.7648, 0.7518, 0.861], ["O", 0.0181, 0.0167, 0.0179], ["O", 0.82, 0.639, 0.7292], ["O", 0.5988, 0.7949, 0.9356], ["O", 0.3789, 0.133, 0.5105], ["O", 0.3485, 0.8422, 0.5655], ["Ta", 0.9486, 0.9364, 0.4387], ["O", 0.8696, 0.3628, 0.8718], ["Mg", 0.4671, 0.7996, 0.2638], ["Ta", 0.7973, 0.5136, 0.6013], ["O", 0.7292, 0.2696, 0.3525], ["O", 0.193, 0.2985, 0.1523], ["Ta", 0.2136, 0.8194, 0.4596], ["O", 0.5575, 0.0388, 0.9661], ["O", 0.8953, 0.8522, 0.5845], ["O", 0.6123, 0.7652, 0.6118], ["Ta", 0.6548, 0.9212, 0.0426], ["Ta", 0.8711, 0.2657, 0.4438], ["O", 0.3932, 0.5839, 0.6138], ["N", 0.9375, 0.5933, 0.5306], ["Mg", 0.4041, 0.9693, 0.9212], ["N", 0.4004, 0.8352, 0.0907], ["Ta", 0.114, 0.1498, 0.0748], ["O", 0.2893, 0.4516, 0.8199], ["O", 0.7559, 0.533, 0.2346], ["O", 0.6602, 0.0359, 0.1897], ["O", 0.693, 0.5308, 0.4715], ["O", 0.1913, 0.2252, 0.6507], ["Mg", 0.8279, 0.2609, 0.0263], ["Mg", 0.6057, 0.1965, 0.912], ["Ta", 0.1604, 0.6099, 0.152], ["Mg", 0.2825, 0.0934, 0.345], ["O", 0.3746, 0.3752, 0.0604], ["Mg", 0.5507, 0.4116, 0.0526], ["O", 0.2773, 0.512, 0.2374], ["Ta", 0.3069, 0.2999, 0.5189], ["O", 0.6604, 0.2156, 0.7355], ["O", 0.4016, 0.1205, 0.8025], ["O", 0.6624, 0.2742, 0.0623], ["Ta", 0.2341, 0.4096, 0.9746], ["Mg", 0.0809, 0.512, 0.4394], ["O", 0.2074, 0.4453, 0.5463], ["N", 0.2207, 0.6548, 0.4165], ["Ta", 0.441, 0.694, 0.981], ["N", 0.127, 0.7914, 0.1265], ["O", 0.0482, 0.5739, 0.7717]]}, "structure_after_r2scan": {"lattice_angstrom": [[10.99, 0.073, 0.059], [0.073, 11.056, 0.046], [0.059, 0.046, 11.347]], "sites_fractional": [["O", 0.1513, 0.7384, 0.6403], ["O", 0.4771, 0.6151, 0.827], ["O", 0.7832, 0.7785, 0.3912], ["O", 0.8012, 0.1407, 0.9023], ["N", 0.0852, 0.4961, 0.0394], ["O", 0.045, 0.5595, 0.2695], ["Ta", 0.3699, 0.5654, 0.4578], ["Ta", 0.9824, 0.7006, 0.6762], ["Ta", 0.7092, 0.906, 0.6169], ["O", 0.5733, 0.01, 0.6166], ["Mg", 0.9463, 0.519, 0.9056], ["O", 0.9764, 0.3628, 0.3716], ["N", 0.8443, 0.3392, 0.5956], ["Ta", 0.7217, 0.6433, 0.1171], ["Ta", 0.2318, 0.1599, 0.7931], ["O", 0.3507, 0.8201, 0.8391], ["Mg", 0.2103, 0.5453, 0.6954], ["Ta", 0.3555, 0.34, 0.2416], ["N", 0.5563, 0.5976, 0.0701], ["O", 0.929, 0.1129, 0.7141], ["Mg", 0.9104, 0.6643, 0.338], ["Mg", 0.5072, 0.1644, 0.664], ["Mg", 0.033, 0.3841, 0.2039], ["O", 0.5262, 0.3811, 0.2225], ["N", 0.4116, 0.3997, 0.4131], ["N", 0.3021, 0.8966, 0.3222], ["Mg", 0.4405, 0.7473, 0.6969], ["O", 0.1626, 0.0611, 0.2146], ["O", 0.6411, 0.4781, 0.6933], ["N", 0.8941, 0.9581, 0.2657], ["Mg", 0.0673, 0.092, 0.6113], ["O", 0.9586, 0.1201, 0.4654], ["O", 0.2274, 0.2672, 0.3708], ["O", 0.9702, 0.2435, 0.1173], ["Ta", 0.8234, 0.2389, 0.7598], ["O", 0.4271, 0.3269, 0.6491], ["Mg", 0.6336, 0.7041, 0.451], ["N", 0.165, 0.2487, 0.9264], ["O", 0.8926, 0.7245, 0.1671], ["Mg", 0.6377, 0.4409, 0.3376], ["N", 0.8163, 0.8949, 0.0074], ["O", 0.4131, 0.1774, 0.2448], ["O", 0.2938, 0.604, 0.0126], ["Ta", 0.7087, 0.9213, 0.3077], ["Mg", 0.9016, 0.9879, 0.8591], ["Mg", 0.6019, 0.2095, 0.212], ["Mg", 0.1757, 0.842, 0.7896], ["O", 0.2602, 0.0311, 0.0162], ["O", 0.8085, 0.6144, 0.9743], ["O", 0.7642, 0.9965, 0.4649], ["Ta", 0.9485, 0.8794, 0.1234], ["N", 0.6536, 0.8021, 0.1851], ["Mg", 0.4495, 0.9681, 0.5011], ["Ta", 0.4881, 0.4551, 0.7555], ["O", 0.7538, 0.913, 0.7703], ["O", 0.1538, 0.0173, 0.7678], ["O", 0.0374, 0.7951, 0.3895], ["O", 0.986, 0.8181, 0.8077], ["O", 0.4894, 0.6501, 0.3714], ["O", 0.5296, 0.362, 0.8819], ["O", 0.559, 0.8902, 0.3906], ["O", 0.1143, 0.9653, 0.5016], ["Ta", 0.256, 0.9101, 0.1483], ["Mg", 0.7703, 0.7532, 0.8625], ["O", 0.0168, 0.019, 0.0193], ["O", 0.8176, 0.6379, 0.7291], ["O", 0.6009, 0.795, 0.9367], ["O", 0.374, 0.131, 0.5067], ["O", 0.3522, 0.836, 0.561], ["Ta", 0.9463, 0.9335, 0.4365], ["O", 0.8708, 0.3636, 0.8645], ["Mg", 0.4694, 0.7945, 0.2643], ["Ta", 0.7961, 0.5146, 0.6013], ["O", 0.7222, 0.272, 0.3551], ["O", 0.1929, 0.299, 0.1509], ["Ta", 0.2169, 0.8172, 0.4568], ["O", 0.5527, 0.0406, 0.9695], ["O", 0.895, 0.855, 0.5856], ["O", 0.6154, 0.7662, 0.6129], ["Ta", 0.6491, 0.9197, 0.0451], ["Ta", 0.8661, 0.2636, 0.4426], ["O", 0.3933, 0.5829, 0.6239], ["N", 0.941, 0.5942, 0.5338], ["Mg", 0.4009, 0.9721, 0.9179], ["N", 0.4049, 0.8335, 0.0909], ["Ta", 0.1138, 0.152, 0.076], ["O", 0.2908, 0.4453, 0.8226], ["O", 0.7553, 0.5338, 0.2349], ["O", 0.6552, 0.0371, 0.1906], ["O", 0.6959, 0.5371, 0.4722], ["O", 0.185, 0.2251, 0.6464], ["Mg", 0.8324, 0.2632, 0.0183], ["Mg", 0.6121, 0.195, 0.9158], ["Ta", 0.1568, 0.6099, 0.1471], ["Mg", 0.2815, 0.0955, 0.3419], ["O", 0.3776, 0.3679, 0.0596], ["Mg", 0.5526, 0.4123, 0.0512], ["O", 0.2771, 0.5139, 0.2258], ["Ta", 0.3067, 0.2989, 0.5163], ["O", 0.6578, 0.2142, 0.7377], ["O", 0.3946, 0.117, 0.7986], ["O", 0.6663, 0.2752, 0.0626], ["Ta", 0.2352, 0.4077, 0.9779], ["Mg", 0.0839, 0.5102, 0.4398], ["O", 0.2091, 0.4449, 0.551], ["N", 0.2255, 0.6485, 0.4183], ["Ta", 0.4425, 0.6924, 0.9808], ["N", 0.1282, 0.7948, 0.1232], ["O", 0.0497, 0.5706, 0.7711]]}, "run_times": ["r²SCAN and HSE06 on the channel's crystal in our DFT code (8 atoms): 8 s on 16 vCPUs (Intel Xeon).", "melt, quench and vibrations of the glass with PET-MAD, 6 runs (109 atoms): 1,885 to 2,444 s each on 4 vCPUs (AMD EPYC).", "r²SCAN relaxation of the glass in our DFT code, 6 runs (109 atoms): 265 to 553 s each on 16 vCPUs (Intel Xeon).", "levels of the glass in our DFT code, once with HSE06 and twice with dielectric-dependent PBE0, 6 runs (109 atoms): 301 to 1,048 s each on 16 vCPUs (Intel Xeon).", "melt and quench of the insulator on the channel with PET-MAD, 10 runs (283 atoms): 1,303 to 3,992 s each on 16 vCPUs (AMD EPYC).", "r²SCAN relaxation of the stack in our DFT code, 10 runs (379 atoms): 223 to 575 s each on 16 vCPUs (Intel Xeon)."]}